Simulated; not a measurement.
{"formula": "C8H12CuN6O6S2", "space_group": "P2_1/c", "property": "relaxed structure and formation energy", "method": {"name": "r²SCAN+rVV10", "program": "dft", "known_error": "On molecular and organic crystals with hydrogen in our tests, none with a Hubbard U, it put 14 formation energies 0.1 eV per atom below their measured enthalpies, and made volumes 5% too small, on average. Its competing phases and elements may have used any of our builds. Put on one zero, their energies agreed within 0.13 meV per atom in nine of ten, but about one magnetic run in fifty ended in another state."}, "notes": ["The hull is built from a list of measured and predicted phases of these elements, in the same method. Most of those were relaxed by a learned potential and then loosely by DFT, which in a few left the potential's cell as it was.", "In our tests the cohesive energies of 22 transition metals missed by 0.4 eV per atom on average, and a compound carries its elements' errors in proportion.", "The formation energy leaves out zero-point energy, which matters with so much hydrogen.", "The cohesive energy is relative to free atoms, and not to free molecules.", "An organic compound can lie far above the hull and still keep, since its bonds change only over high barriers.", "The groups are judged by their atoms' distances, and leave out bonds to metals.", "A label such as C1 counts that element's sites, in the structure's order.", "The formation energy is relative to fcc Cu, graphite, O₂ molecules, N₂ molecules, H₂ molecules and orthorhombic S₈.", "Our list of phases has no other structure of this formula, so none was compared.", "r²SCAN binds monovalent Cu in oxides too weakly against divalent Cu and the metal, by about 0.1 eV for each Cu atom in our test against measurement. So it makes Cu₂O unstable against CuO and Cu, though the real one is stable.", "Without a U, the gap in r²SCAN+rVV10 of a compound with moments on an open d shell can be several times too narrow.", "r²SCAN+rVV10 can choose the wrong magnetic order, or give one to a crystal that really has none."], "caution": "Some of these results are doubtful; see the notes after them.", "structure": {"cell": {"a": 6.512, "b": 15.199, "c": 8.079, "beta": 113.31}, "sites": [["Cu", "2a", 0, 0, 0], ["C", "4e", 0.0882, 0.1126, 0.7407], ["C", "4e", 0.2104, 0.7166, 0.8122], ["C", "4e", 0.2766, 0.0564, 0.748], ["C", "4e", 0.379, 0.7121, 0.3685], ["O", "4e", 0.0812, 0.0899, 0.2918], ["O", "4e", 0.2971, 0.0453, 0.1608], ["O", "4e", 0.441, 0.1103, 0.4204], ["N", "4e", 0.035, 0.598, 0.667], ["N", "4e", 0.2045, 0.656, 0.6966], ["N", "4e", 0.2739, 0.0831, 0.2964], ["H", "4e", 0.2252, 0.0133, 0.6301], ["H", "4e", 0.2991, 0.6477, 0.3366], ["H", "4e", 0.3312, 0.0153, 0.8681], ["H", "4e", 0.418, 0.095, 0.7488], ["H", "4e", 0.4772, 0.7148, 0.5134], ["H", "4e", 0.4892, 0.7199, 0.2974], ["S", "4e", 0.0016, 0.7041, 0.8926]], "relaxed_in": "r²SCAN+rVV10", "before_relaxation": {"source": "a measured one from the Crystallography Open Database", "space_group": "P2_1/c", "cell": {"a": 6.615, "b": 15.467, "c": 8.192, "beta": 113.21}, "sites": [["Cu", "2a", 0, 0, 0], ["C", "4e", 0.0835, 0.1108, 0.737], ["C", "4e", 0.2102, 0.7127, 0.8133], ["C", "4e", 0.2718, 0.0564, 0.7425], ["C", "4e", 0.3769, 0.7164, 0.3695], ["O", "4e", 0.0689, 0.0939, 0.2679], ["O", "4e", 0.2949, 0.0446, 0.1563], ["O", "4e", 0.4215, 0.1158, 0.4041], ["N", "4e", 0.0341, 0.596, 0.6694], ["N", "4e", 0.2042, 0.654, 0.6977], ["N", "4e", 0.2626, 0.0863, 0.2813], ["H", "4e", 0.2233, 0.0173, 0.6435], ["H", "4e", 0.3079, 0.6628, 0.3184], ["H", "4e", 0.3275, 0.0241, 0.8513], ["H", "4e", 0.3861, 0.0929, 0.7363], ["H", "4e", 0.4381, 0.7118, 0.4966], ["H", "4e", 0.492, 0.7291, 0.3295], ["S", "4e", 0.0075, 0.7004, 0.8956]]}}, "values": {"formation_energy_eV_per_atom": -0.145, "energy_above_hull_meV_per_atom": 465, "cohesive_energy_eV_per_atom": 4.31, "band_gap_eV": 1.75, "gap_is_direct": false, "least_direct_gap_eV": 2.13, "density_g_per_cm3": 1.88, "volume_Å3_per_atom": 10.49, "magnetic_order": "ferromagnetic", "kind_of_order_is_decided_in_this_method": false, "net_moment_μB_per_formula_unit": 1.0, "covalent_groups_of_non_metals_per_formula_unit": {"C4H6N2S": 2, "NO3": 2}, "dimensions_of_bonding": 0, "is_polar": false, "nearest_neighbours_Å": {"C–H": 1.09, "O–N": 1.22, "C–N": 1.3, "C–S": 1.71, "Cu–N": 1.96}, "neighbours": {"Cu": "2 N at 1.96 Å and 4 O (2 at 1.98 and 2 at 2.59 Å)", "C1 and C2": "1 N at 1.30 to 1.31 Å, 1 C at 1.48 Å (N–C–C 123 to 124°) and 1 S at 1.71 to 1.73 Å", "C3 and C4": "3 H at 1.09 Å and 1 C at 1.48 Å", "O1": "1 N at 1.24 Å and 1 Cu at 2.59 Å (N–O–Cu 80°)", "O2": "1 N at 1.30 Å and 1 Cu at 1.98 Å (N–O–Cu 107°)", "O3": "1 N at 1.22 Å", "N1": "1 C at 1.31 Å, 1 N at 1.36 Å (C–N–N 115°) and 1 Cu at 1.96 Å", "N2": "1 C at 1.30 Å and 1 N at 1.36 Å (C–N–N 112°)", "N3": "3 O (1 at 1.22, 1 at 1.24 and 1 at 1.30 Å)", "H1, H2, H3, H4, H5 and H6": "1 C at 1.09 Å", "S": "2 C at 1.71 and 1.73 Å (89° apart)"}, "lowest_mixture_of_other_formulas": [{"formula": "(NH4)2SO4", "space_group": "Pna2_1", "share_of_atoms": 0.429, "formation_energy_eV_per_atom": -0.92, "structure_is_from": "the Materials Project"}, {"formula": "C", "share_of_atoms": 0.207}, {"formula": "NH4HCO3", "space_group": "Pccn", "share_of_atoms": 0.143, "formation_energy_eV_per_atom": -0.965, "structure_is_from": "the Materials Project"}, {"formula": "N2", "space_group": "P4_2/mnm", "share_of_atoms": 0.086, "formation_energy_eV_per_atom": -0.047, "structure_is_from": "the Materials Project"}, {"formula": "NH4CH2O2N", "space_group": "Ibam", "share_of_atoms": 0.079, "formation_energy_eV_per_atom": -0.731, "structure_is_from": "the Materials Project"}, {"formula": "CuS", "space_group": "R-3m", "share_of_atoms": 0.057, "formation_energy_eV_per_atom": -0.291, "structure_is_from": "our own calculations"}], "energy_above_that_mixture_meV_per_atom": 465}, "measured": ["Measured at an unlisted temperature: a = 6.615 Å, b = 15.467 Å, c = 8.192 Å and β = 113.21° (Liu et al., CrystEngComm, 2013; COD 7210293). The relaxed volume is 4.7% smaller. In the measured cell, the relaxed fractional coordinates put every atom but H within 0.19 Å of its measured place, and every H within 0.30 Å. A measured place of H is often rough, above all where it was found with X-rays, which hardly see H and put it too near the atom that it is bonded to."], "notes_on_the_results": {"notes": ["DFT reaches this structure both by itself and after a learned potential has taken the relaxation's first steps. No distortion of lower symmetry was looked for, except any that an order of spins or orbitals brings, so the crystal may be unstable against one.", "The lowest orders that were compared lie within 1 meV per magnetic atom of each other, so in this method the crystal would order only below about 10 K, if at all, unless other pairs of spins couple more strongly.", "Through its 4 O, Cu shares edges with 2 N. Through its 3 O, N3 shares an edge with 1 Cu. That count leaves out C and S.", "The strongest bonds, judged by their lengths, form separate CuC₈O₆N₆H₁₂S₂ groups, and the shortest contact between those is H–H at 2.43 Å. Between atoms other than H it is C–O at 2.92 Å.", "The CuS in the mixture lies 8 meV per atom below a measured form, which is in space group P6_3/mmc (COD 9009723).", "The magnetic order is undecided, since the lowest states are too close to rank with confidence.", "The band gap runs from the top of the valence bands at the zone-boundary point k = (0.5, 0, 0) in the majority spin to the bottom of the conduction bands at Γ in the other. The least direct gap within one spin lies at Γ. Here k is in the reciprocal axes of the conventional cell."]}, "run_times": {"relaxation_and_ground_state": ["The learned potential PET-MAD, first guess at the structure, which DFT may not use (70 atoms): 31 s on 4 vCPUs (Intel Xeon).", "r²SCAN+rVV10 single point, 16 runs: from 4 s (70 atoms, 10 k-points, light settings) to 60 s (140 atoms, 10 k-points, spin-polarised, light settings) on 16 vCPUs, summing to 7.3 min.", "r²SCAN+rVV10 relaxation, 5 runs (70 atoms, spin-polarised): from 36 s to 2.5 min (both of those: 60 k-points, 2 steps) on 16 vCPUs, summing to 5.9 min.", "r²SCAN+rVV10 single point with band energies, 2 runs (70 atoms, 60 k-points, spin-polarised): 43 s (bands at 49 k-points) and 93 s (bands at 30 k-points) on 16 vCPUs.", "Together these used 4.2 vCPU-hours."]}}